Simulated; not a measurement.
{"formula": "Sr2GaSn6", "space_group": "Amm2", "property": "relaxed structure and formation energy", "method": {"name": "r²SCAN", "program": "dft", "known_error": "On alloys and other crystals with few anions or none in our tests, it missed measured formation enthalpies by 0.05 eV per atom and volumes by 1.5% on average. Its competing phases and elements may have used any of our builds. Put on one zero, their energies agreed within 0.13 meV per atom in nine of ten, but about one magnetic run in fifty ended in another state."}, "notes": ["The values with spin–orbit coupling rest on a further run, with no atom moved. All the others leave it out.", "The hull is built from a list of measured and predicted phases of these elements, in the same method. Most of those were relaxed by a learned potential and then loosely by DFT, which in a few left the potential's cell as it was.", "The states at the Fermi level are averaged over about 0.1 eV.", "A label such as Sr1 counts that element's sites, in the structure's order.", "The formation energy is relative to fcc Sr (ferromagnetic in r²SCAN, unlike the real metal; the moments lower that metal by about 8 meV per Sr atom), α-Ga and grey Sn.", "Our list of phases has no other structure of this formula, so none was compared.", "r²SCAN puts grey tin, the reference for Sn, about 0.1 eV per atom too far below white tin, the metal (against the real difference in Mehl et al., arXiv:2010.07168). So a metal's formation energy can be about 0.1 eV too high for each Sn atom, as our fit to measured intermetallics also finds, with a wide scatter. That changes its energy above the hull only where elemental Sn is a competing phase."], "values": {"formation_energy_eV_per_atom": -0.312, "energy_above_hull_meV_per_atom": 107, "cohesive_energy_eV_per_atom": 3.2, "band_gap_eV": 0.0, "states_at_fermi_level_per_eV_per_atom": 0.29, "unenhanced_sommerfeld_coefficient_mJ_per_K2_per_mol_of_atoms": 0.68, "density_g_per_cm3": 5.95, "volume_Å3_per_atom": 29.71, "magnetic_order": "none", "formation_energy_with_spin_orbit_eV_per_atom": -0.313, "band_gap_with_spin_orbit_eV": 0.0, "states_at_fermi_level_with_spin_orbit_per_eV_per_atom": 0.29, "dimensions_of_bonding": 3, "is_polar": true, "nearest_neighbours_Å": {"Ga–Sn": 2.62, "Sn–Sn": 2.86, "Sr–Sn": 3.44}, "neighbours": {"Sr1": "10 Sn at 3.56 to 3.87 Å and 4 Ga at 3.58 Å", "Sr2": "10 Sn (6 at 3.44, 2 at 3.46 and 2 at 3.58 Å)", "Ga": "5 Sn (1 at 2.62, 2 at 2.74 and 2 at 2.81 Å) and 4 Sr at 3.58 Å", "Sn1 and Sn3": "2 Ga at 2.74 to 2.81 Å, 5 Sn (1 at 2.86 to 2.87 and 4 at 3.32 Å) and 2 Sr at 3.59 to 3.73 Å", "Sn2 and Sn4": "5 Sn (1 at 2.86 to 2.87 and 4 at 3.32 Å) and 2 Sr at 3.44 to 3.46 Å", "Sn5": "1 Ga at 2.62 Å, 2 Sn at 2.87 Å and 6 Sr (4 at 3.56 and 2 at 3.58 Å)", "Sn6": "2 Sn at 2.87 Å (105° apart) and 6 Sr (4 at 3.44 and 2 at 3.87 Å)"}, "lowest_mixture_of_other_formulas": [{"formula": "SrSn2", "space_group": "P6_3mc", "share_of_atoms": 0.583, "formation_energy_eV_per_atom": -0.604, "structure_is_by_analogy": true}, {"formula": "Sn", "share_of_atoms": 0.278}, {"formula": "SrGa4", "space_group": "I4/mmm", "share_of_atoms": 0.139, "formation_energy_eV_per_atom": -0.479, "structure_is_from": "the Materials Project"}], "energy_above_that_mixture_meV_per_atom": 107}, "structure": {"cell": {"a": 4.833, "b": 4.564, "c": 24.241}, "sites": [["Sr", "2a", 0, 0, 0], ["Sr", "2a", 0, 0, 0.3384], ["Ga", "2b", 0.5, 0, 0.5552], ["Sn", "2a", 0, 0, 0.6146], ["Sn", "2a", 0, 0, 0.7324], ["Sn", "2b", 0.5, 0, 0.1175], ["Sn", "2b", 0.5, 0, 0.2361], ["Sn", "2b", 0.5, 0, 0.4471], ["Sn", "2b", 0.5, 0, 0.8751]], "relaxed_in": "r²SCAN", "before_relaxation": {"source": "a calculated one from the Alexandria database", "space_group": "Amm2", "cell": {"a": 4.84, "b": 4.571, "c": 24.442}, "sites": [["Sr", "2a", 0, 0, 0], ["Sr", "2a", 0, 0, 0.3422], ["Ga", "2b", 0.5, 0, 0.5552], ["Sn", "2a", 0, 0, 0.6177], ["Sn", "2a", 0, 0, 0.7374], ["Sn", "2b", 0.5, 0, 0.1212], ["Sn", "2b", 0.5, 0, 0.241], ["Sn", "2b", 0.5, 0, 0.4461], ["Sn", "2b", 0.5, 0, 0.8708]]}}, "notes_on_the_results": {"notes": ["DFT reaches this structure both by itself and after a learned potential has taken the relaxation's first steps. No distortion of lower symmetry was looked for, except any that an order of spins or orbitals brings, so the crystal may be unstable against one.", "No moments survive from a start with parallel spins."]}, "run_times": {"relaxation_and_ground_state": ["The learned potential PET-MAD, first guess at the structure, which DFT may not use (9 atoms): 13 s on 4 vCPUs (AMD EPYC).", "r²SCAN single point, 5 runs (9 atoms): from 15 s (30 k-points, spin-polarised) to 32 s (432 k-points) on 4 vCPUs (AMD EPYC), summing to 1.8 min.", "r²SCAN relaxation, 2 runs (9 atoms, 5 steps): 14 s (160 k-points) and 24 s (432 k-points) on 16 vCPUs (AMD EPYC).", "r²SCAN relaxation (9 atoms, 60 k-points, 5 steps): 23 s on 4 vCPUs (AMD EPYC).", "r²SCAN single point with band energies (9 atoms, 160 k-points, bands at 152 k-points): 18 s on 16 vCPUs (AMD EPYC).", "r²SCAN single point with density of states (9 atoms, 100 k-points, 800-point k-mesh for the density of states): 18 s on 16 vCPUs (AMD EPYC).", "r²SCAN+SOC single point with density of states (9 atoms, 100 k-points, 800-point k-mesh for the density of states): 55 s on 16 vCPUs (AMD EPYC).", "Together these used 44 vCPU-minutes."]}}